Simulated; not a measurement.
{"formula": "NaSc(BH4)4", "space_group": "Cmcm", "property": "shifts of the vibrations at Γ with pressure", "method": {"name": "harmonic modes at Γ, from force constants by perturbation theory in r²SCAN, in cells with 2% less and more volume, with the shape and atoms relaxed", "program": "The DFT code, with our own scripts for the modes and their slopes", "known_error": "In our tests on 14 insulators without moments, half of 62 measured slopes, all under 10 cm⁻¹ per GPa, were met within 0.4, and nine in ten within 1.1."}, "notes": ["A Grüneisen parameter is −d ln ν/d ln V, and a slope is that times the frequency over the bulk modulus, both at zero pressure and 0 K.", "A line whose frequency is imaginary or zero is given no shift.", "Under 50 cm⁻¹ neither a Grüneisen parameter nor a slope counts as a value, since a small error in the forces can change them much.", "In our tests, two codes' Grüneisen parameters differed by up to 0.15 for lines above 170 cm⁻¹, and mostly by up to 0.4 for those from 90 to 150, and none under 90 was compared. For a line near 90 cm⁻¹ that pressure softens fast, they were −5.9 and −4.4.", "Polar modes are taken at their transverse frequencies.", "A negative frequency is an imaginary one.", "The remaining notes are on the crystal's structure and ground state.", "The gap in r²SCAN is typically 20 to 30% too narrow, by our tests."], "caution": "Some of these results are doubtful; see the notes after them.", "structure": {"cell": {"a": 8.065, "b": 11.863, "c": 8.91}, "sites": [["Na", "4a", 0, 0, 0], ["Sc", "4c", 0, 0.35, 0.25], ["B", "8f", 0, 0.2386, 0.0387], ["B", "8g", 0.2347, 0.4632, 0.25], ["H", "8f", 0, 0.1835, 0.5737], ["H", "8f", 0, 0.3395, 0.0078], ["H", "8g", 0.1411, 0.019, 0.25], ["H", "8g", 0.2345, 0.8618, 0.25], ["H", "16h", 0.1226, 0.2217, 0.1182], ["H", "16h", 0.1486, 0.4826, 0.1394]], "relaxed_in": "r²SCAN", "starting_structure": "a calculated one from the Materials Project"}, "values": {"highest_mode_slope_cm-1_per_GPa": null, "highest_mode_gruneisen_parameter": null, "least_gruneisen_parameter_of_modes_from_50_cm-1": null, "modes": [{"frequency_cm-1": -155, "symmetry": "B2g", "allowed_in": "Raman", "gruneisen_parameter": null, "slope_cm-1_per_GPa": null, "kinetic_energy_and_motion": "H 96%; turns BH₄ groups"}, {"frequency_cm-1": -114, "symmetry": "Au", "allowed_in": "neither Raman nor infrared", "gruneisen_parameter": null, "slope_cm-1_per_GPa": null, "kinetic_energy_and_motion": "H 91%; turns BH₄ groups"}, {"frequency_cm-1": -9, "symmetry": "Au", "allowed_in": "neither Raman nor infrared", "gruneisen_parameter": null, "slope_cm-1_per_GPa": null, "kinetic_energy_and_motion": "Na 91%"}, {"frequency_cm-1": 42, "symmetry": "B3u", "allowed_in": "infrared", "gruneisen_parameter": null, "slope_cm-1_per_GPa": null, "kinetic_energy_and_motion": "Na 75%"}, {"frequency_cm-1": 52, "symmetry": "B1u", "allowed_in": "infrared", "gruneisen_parameter": null, "slope_cm-1_per_GPa": null, "kinetic_energy_and_motion": "Na 61%, B 25%"}, {"frequency_cm-1": 53, "symmetry": "B1g", "allowed_in": "Raman", "gruneisen_parameter": null, "slope_cm-1_per_GPa": null, "kinetic_energy_and_motion": "B 63%, H 30%; shifts BH₄ groups"}, {"frequency_cm-1": 72, "symmetry": "B1u", "allowed_in": "infrared", "gruneisen_parameter": null, "slope_cm-1_per_GPa": null, "kinetic_energy_and_motion": "Na 77%"}, {"frequency_cm-1": 75, "symmetry": "B1g", "allowed_in": "Raman", "gruneisen_parameter": null, "slope_cm-1_per_GPa": null, "kinetic_energy_and_motion": "B 44%, Sc 40%, H 16%; shifts BH₄ groups"}, {"frequency_cm-1": 75, "symmetry": "Ag", "allowed_in": "Raman", "gruneisen_parameter": null, "slope_cm-1_per_GPa": null, "kinetic_energy_and_motion": "Sc 47%, B 38%"}, {"frequency_cm-1": 76, "symmetry": "B2g", "allowed_in": "Raman", "gruneisen_parameter": null, "slope_cm-1_per_GPa": null, "kinetic_energy_and_motion": "B 67%, H 33%; shifts BH₄ groups"}, {"frequency_cm-1": 90, "symmetry": "B3g", "allowed_in": "Raman", "gruneisen_parameter": null, "slope_cm-1_per_GPa": null, "kinetic_energy_and_motion": "Sc 51%, B 36%"}, {"frequency_cm-1": 102, "symmetry": "B3u", "allowed_in": "infrared", "gruneisen_parameter": null, "slope_cm-1_per_GPa": null, "kinetic_energy_and_motion": "B 63%, H 30%; shifts BH₄ groups"}, {"frequency_cm-1": 115, "symmetry": "B2u", "allowed_in": "infrared", "gruneisen_parameter": null, "slope_cm-1_per_GPa": null, "kinetic_energy_and_motion": "Na 88%"}, {"frequency_cm-1": 129, "symmetry": "B2u", "allowed_in": "infrared", "gruneisen_parameter": null, "slope_cm-1_per_GPa": null, "kinetic_energy_and_motion": "Na 80%"}, {"frequency_cm-1": 136, "symmetry": "Au", "allowed_in": "neither Raman nor infrared", "gruneisen_parameter": null, "slope_cm-1_per_GPa": null, "kinetic_energy_and_motion": "B 71%, H 28%; shifts BH₄ groups"}, {"frequency_cm-1": 163, "symmetry": "B1u", "allowed_in": "infrared", "gruneisen_parameter": null, "slope_cm-1_per_GPa": null, "kinetic_energy_and_motion": "H 41%, B 30%, Na 26%"}, {"frequency_cm-1": 176, "symmetry": "B3g", "allowed_in": "Raman", "gruneisen_parameter": null, "slope_cm-1_per_GPa": null, "kinetic_energy_and_motion": "B 71%, H 27%; shifts BH₄ groups"}, {"frequency_cm-1": 197, "symmetry": "Au", "allowed_in": "neither Raman nor infrared", "gruneisen_parameter": null, "slope_cm-1_per_GPa": null, "kinetic_energy_and_motion": "B 66%, H 34%; shifts BH₄ groups"}, {"frequency_cm-1": 203, "symmetry": "B2g", "allowed_in": "Raman", "gruneisen_parameter": null, "slope_cm-1_per_GPa": null, "kinetic_energy_and_motion": "B 55%, H 45%; shifts BH₄ groups"}, {"frequency_cm-1": 207, "symmetry": "B3u", "allowed_in": "infrared", "gruneisen_parameter": null, "slope_cm-1_per_GPa": null, "kinetic_energy_and_motion": "H 50%, B 34%, Sc 15%"}, {"frequency_cm-1": 211, "symmetry": "B1g", "allowed_in": "Raman", "gruneisen_parameter": null, "slope_cm-1_per_GPa": null, "kinetic_energy_and_motion": "B 47%, H 43%; shifts BH₄ groups"}, {"frequency_cm-1": 218, "symmetry": "B1u", "allowed_in": "infrared", "gruneisen_parameter": null, "slope_cm-1_per_GPa": null, "kinetic_energy_and_motion": "H 70%, B 24%; turns BH₄ groups"}, {"frequency_cm-1": 219, "symmetry": "B3g", "allowed_in": "Raman", "gruneisen_parameter": null, "slope_cm-1_per_GPa": null, "kinetic_energy_and_motion": "H 93%; turns BH₄ groups"}, {"frequency_cm-1": 229, "symmetry": "Au", "allowed_in": "neither Raman nor infrared", "gruneisen_parameter": null, "slope_cm-1_per_GPa": null, "kinetic_energy_and_motion": "H 94%; turns BH₄ groups"}, {"frequency_cm-1": 234, "symmetry": "Ag", "allowed_in": "Raman", "gruneisen_parameter": null, "slope_cm-1_per_GPa": null, "kinetic_energy_and_motion": "B 67%, H 24%; shifts BH₄ groups"}, {"frequency_cm-1": 239, "symmetry": "B2u", "allowed_in": "infrared", "gruneisen_parameter": null, "slope_cm-1_per_GPa": null, "kinetic_energy_and_motion": "B 60%, H 22%, Sc 17%; shifts BH₄ groups"}, {"frequency_cm-1": 241, "symmetry": "B3u", "allowed_in": "infrared", "gruneisen_parameter": null, "slope_cm-1_per_GPa": null, "kinetic_energy_and_motion": "H 71%, B 19%; turns BH₄ groups"}, {"frequency_cm-1": 243, "symmetry": "B3g", "allowed_in": "Raman", "gruneisen_parameter": null, "slope_cm-1_per_GPa": null, "kinetic_energy_and_motion": "B 59%, H 27%; shifts BH₄ groups"}, {"frequency_cm-1": 244, "symmetry": "B2g", "allowed_in": "Raman", "gruneisen_parameter": null, "slope_cm-1_per_GPa": null, "kinetic_energy_and_motion": "H 81%, B 19%; turns BH₄ groups"}, {"frequency_cm-1": 246, "symmetry": "B1g", "allowed_in": "Raman", "gruneisen_parameter": null, "slope_cm-1_per_GPa": null, "kinetic_energy_and_motion": "H 84%; turns BH₄ groups"}, {"frequency_cm-1": 248, "symmetry": "Ag", "allowed_in": "Raman", "gruneisen_parameter": null, "slope_cm-1_per_GPa": null, "kinetic_energy_and_motion": "B 68%, H 20%; shifts BH₄ groups"}, {"frequency_cm-1": 253, "symmetry": "B1u", "allowed_in": "infrared", "gruneisen_parameter": null, "slope_cm-1_per_GPa": null, "kinetic_energy_and_motion": "B 54%, H 19%, Sc 18%; shifts BH₄ groups"}, {"frequency_cm-1": 254, "symmetry": "B2u", "allowed_in": "infrared", "gruneisen_parameter": null, "slope_cm-1_per_GPa": null, "kinetic_energy_and_motion": "B 65%, H 18%; shifts BH₄ groups"}, {"frequency_cm-1": 388, "symmetry": "B3u", "allowed_in": "infrared", "gruneisen_parameter": null, "slope_cm-1_per_GPa": null, "kinetic_energy_and_motion": "H 76%; turns BH₄ groups"}, {"frequency_cm-1": 391, "symmetry": "Au", "allowed_in": "neither Raman nor infrared", "gruneisen_parameter": null, "slope_cm-1_per_GPa": null, "kinetic_energy_and_motion": "H 95%; turns BH₄ groups"}, {"frequency_cm-1": 394, "symmetry": "B1g", "allowed_in": "Raman", "gruneisen_parameter": null, "slope_cm-1_per_GPa": null, "kinetic_energy_and_motion": "H 54%, B 28%, Sc 17%"}, {"frequency_cm-1": 408, "symmetry": "B2g", "allowed_in": "Raman", "gruneisen_parameter": null, "slope_cm-1_per_GPa": null, "kinetic_energy_and_motion": "H 96%; turns BH₄ groups"}, {"frequency_cm-1": 423, "symmetry": "B1u", "allowed_in": "infrared", "gruneisen_parameter": null, "slope_cm-1_per_GPa": null, "kinetic_energy_and_motion": "H 77%; turns BH₄ groups"}, {"frequency_cm-1": 431, "symmetry": "Ag", "allowed_in": "Raman", "gruneisen_parameter": null, "slope_cm-1_per_GPa": null, "kinetic_energy_and_motion": "B 42%, Sc 29%, H 29%; shifts BH₄ groups"}, {"frequency_cm-1": 433, "symmetry": "B2u", "allowed_in": "infrared", "gruneisen_parameter": null, "slope_cm-1_per_GPa": null, "kinetic_energy_and_motion": "H 40%, B 35%, Sc 25%"}, {"frequency_cm-1": 439, "symmetry": "B3g", "allowed_in": "Raman", "gruneisen_parameter": null, "slope_cm-1_per_GPa": null, "kinetic_energy_and_motion": "H 82%; turns BH₄ groups"}, {"frequency_cm-1": 446, "symmetry": "B3u", "allowed_in": "infrared", "gruneisen_parameter": null, "slope_cm-1_per_GPa": null, "kinetic_energy_and_motion": "H 51%, B 36%"}, {"frequency_cm-1": 449, "symmetry": "B1g", "allowed_in": "Raman", "gruneisen_parameter": null, "slope_cm-1_per_GPa": null, "kinetic_energy_and_motion": "H 81%; turns BH₄ groups"}, {"frequency_cm-1": 461, "symmetry": "B2g", "allowed_in": "Raman", "gruneisen_parameter": null, "slope_cm-1_per_GPa": null, "kinetic_energy_and_motion": "H 94%; turns BH₄ groups"}, {"frequency_cm-1": 461, "symmetry": "B1g", "allowed_in": "Raman", "gruneisen_parameter": null, "slope_cm-1_per_GPa": null, "kinetic_energy_and_motion": "H 66%, B 25%; turns BH₄ groups"}, {"frequency_cm-1": 467, "symmetry": "B1u", "allowed_in": "infrared", "gruneisen_parameter": null, "slope_cm-1_per_GPa": null, "kinetic_energy_and_motion": "B 42%, H 39%, Sc 18%; shifts BH₄ groups"}, {"frequency_cm-1": 469, "symmetry": "B3u", "allowed_in": "infrared", "gruneisen_parameter": null, "slope_cm-1_per_GPa": null, "kinetic_energy_and_motion": "H 77%; turns BH₄ groups"}, {"frequency_cm-1": 476, "symmetry": "Au", "allowed_in": "neither Raman nor infrared", "gruneisen_parameter": null, "slope_cm-1_per_GPa": null, "kinetic_energy_and_motion": "H 94%; turns BH₄ groups"}, {"frequency_cm-1": 476, "symmetry": "Ag", "allowed_in": "Raman", "gruneisen_parameter": null, "slope_cm-1_per_GPa": null, "kinetic_energy_and_motion": "B 49%, H 48%; shifts BH₄ groups"}, {"frequency_cm-1": 478, "symmetry": "B2u", "allowed_in": "infrared", "gruneisen_parameter": null, "slope_cm-1_per_GPa": null, "kinetic_energy_and_motion": "B 74%, H 25%; shifts BH₄ groups"}, {"frequency_cm-1": 484, "symmetry": "B3g", "allowed_in": "Raman", "gruneisen_parameter": null, "slope_cm-1_per_GPa": null, "kinetic_energy_and_motion": "B 43%, H 36%, Sc 21%; shifts BH₄ groups"}, {"frequency_cm-1": 498, "symmetry": "Ag", "allowed_in": "Raman", "gruneisen_parameter": null, "slope_cm-1_per_GPa": null, "kinetic_energy_and_motion": "H 64%, B 36%"}, {"frequency_cm-1": 499, "symmetry": "B2u", "allowed_in": "infrared", "gruneisen_parameter": null, "slope_cm-1_per_GPa": null, "kinetic_energy_and_motion": "H 76%, B 20%; turns BH₄ groups"}, {"frequency_cm-1": 533, "symmetry": "B3g", "allowed_in": "Raman", "gruneisen_parameter": null, "slope_cm-1_per_GPa": null, "kinetic_energy_and_motion": "H 95%; turns BH₄ groups"}, {"frequency_cm-1": 537, "symmetry": "B1u", "allowed_in": "infrared", "gruneisen_parameter": null, "slope_cm-1_per_GPa": null, "kinetic_energy_and_motion": "H 96%; turns BH₄ groups"}, {"frequency_cm-1": 566, "symmetry": "Ag", "allowed_in": "Raman", "gruneisen_parameter": null, "slope_cm-1_per_GPa": null, "kinetic_energy_and_motion": "H 95%; turns BH₄ groups"}, {"frequency_cm-1": 570, "symmetry": "B2u", "allowed_in": "infrared", "gruneisen_parameter": null, "slope_cm-1_per_GPa": null, "kinetic_energy_and_motion": "H 94%; turns BH₄ groups"}, {"frequency_cm-1": 1080, "symmetry": "B1g", "allowed_in": "Raman", "gruneisen_parameter": null, "slope_cm-1_per_GPa": null, "kinetic_energy_and_motion": "H 86%; bends BH₄ groups"}, {"frequency_cm-1": 1081, "symmetry": "B2g", "allowed_in": "Raman", "gruneisen_parameter": null, "slope_cm-1_per_GPa": null, "kinetic_energy_and_motion": "H 86%; bends BH₄ groups"}, {"frequency_cm-1": 1081, "symmetry": "B3u", "allowed_in": "infrared", "gruneisen_parameter": null, "slope_cm-1_per_GPa": null, "kinetic_energy_and_motion": "H 86%; bends BH₄ groups"}, {"frequency_cm-1": 1081, "symmetry": "Au", "allowed_in": "neither Raman nor infrared", "gruneisen_parameter": null, "slope_cm-1_per_GPa": null, "kinetic_energy_and_motion": "H 86%; bends BH₄ groups"}, {"frequency_cm-1": 1085, "symmetry": "B2u", "allowed_in": "infrared", "gruneisen_parameter": null, "slope_cm-1_per_GPa": null, "kinetic_energy_and_motion": "H 86%; bends BH₄ groups"}, {"frequency_cm-1": 1089, "symmetry": "Ag", "allowed_in": "Raman", "gruneisen_parameter": null, "slope_cm-1_per_GPa": null, "kinetic_energy_and_motion": "H 86%; bends BH₄ groups"}, {"frequency_cm-1": 1102, "symmetry": "B3g", "allowed_in": "Raman", "gruneisen_parameter": null, "slope_cm-1_per_GPa": null, "kinetic_energy_and_motion": "H 86%; bends BH₄ groups"}, {"frequency_cm-1": 1102, "symmetry": "B2g", "allowed_in": "Raman", "gruneisen_parameter": null, "slope_cm-1_per_GPa": null, "kinetic_energy_and_motion": "H 85%; bends BH₄ groups"}, {"frequency_cm-1": 1102, "symmetry": "Au", "allowed_in": "neither Raman nor infrared", "gruneisen_parameter": null, "slope_cm-1_per_GPa": null, "kinetic_energy_and_motion": "H 86%; bends BH₄ groups"}, {"frequency_cm-1": 1103, "symmetry": "B1g", "allowed_in": "Raman", "gruneisen_parameter": null, "slope_cm-1_per_GPa": null, "kinetic_energy_and_motion": "H 86%; bends BH₄ groups"}, {"frequency_cm-1": 1104, "symmetry": "B1u", "allowed_in": "infrared", "gruneisen_parameter": null, "slope_cm-1_per_GPa": null, "kinetic_energy_and_motion": "H 86%; bends BH₄ groups"}, {"frequency_cm-1": 1106, "symmetry": "B3u", "allowed_in": "infrared", "gruneisen_parameter": null, "slope_cm-1_per_GPa": null, "kinetic_energy_and_motion": "H 86%; bends BH₄ groups"}, {"frequency_cm-1": 1118, "symmetry": "B2u", "allowed_in": "infrared", "gruneisen_parameter": null, "slope_cm-1_per_GPa": null, "kinetic_energy_and_motion": "H 87%; bends BH₄ groups"}, {"frequency_cm-1": 1119, "symmetry": "Ag", "allowed_in": "Raman", "gruneisen_parameter": null, "slope_cm-1_per_GPa": null, "kinetic_energy_and_motion": "H 87%; bends BH₄ groups"}, {"frequency_cm-1": 1119, "symmetry": "B1u", "allowed_in": "infrared", "gruneisen_parameter": null, "slope_cm-1_per_GPa": null, "kinetic_energy_and_motion": "H 86%; bends BH₄ groups"}, {"frequency_cm-1": 1124, "symmetry": "B3g", "allowed_in": "Raman", "gruneisen_parameter": null, "slope_cm-1_per_GPa": null, "kinetic_energy_and_motion": "H 86%; bends BH₄ groups"}, {"frequency_cm-1": 1178, "symmetry": "B1g", "allowed_in": "Raman", "gruneisen_parameter": null, "slope_cm-1_per_GPa": null, "kinetic_energy_and_motion": "H 83%, B 17%; bends BH₄ groups"}, {"frequency_cm-1": 1181, "symmetry": "B3u", "allowed_in": "infrared", "gruneisen_parameter": null, "slope_cm-1_per_GPa": null, "kinetic_energy_and_motion": "H 83%, B 17%; bends BH₄ groups"}, {"frequency_cm-1": 1181, "symmetry": "B1u", "allowed_in": "infrared", "gruneisen_parameter": null, "slope_cm-1_per_GPa": null, "kinetic_energy_and_motion": "H 83%, B 17%; bends BH₄ groups"}, {"frequency_cm-1": 1184, "symmetry": "Ag", "allowed_in": "Raman", "gruneisen_parameter": null, "slope_cm-1_per_GPa": null, "kinetic_energy_and_motion": "H 83%, B 17%; bends BH₄ groups"}, {"frequency_cm-1": 1184, "symmetry": "B3g", "allowed_in": "Raman", "gruneisen_parameter": null, "slope_cm-1_per_GPa": null, "kinetic_energy_and_motion": "H 83%, B 17%; bends BH₄ groups"}, {"frequency_cm-1": 1187, "symmetry": "B2u", "allowed_in": "infrared", "gruneisen_parameter": null, "slope_cm-1_per_GPa": null, "kinetic_energy_and_motion": "H 83%, B 16%; bends BH₄ groups"}, {"frequency_cm-1": 1223, "symmetry": "B2u", "allowed_in": "infrared", "gruneisen_parameter": null, "slope_cm-1_per_GPa": null, "kinetic_energy_and_motion": "H 87%; bends BH₄ groups"}, {"frequency_cm-1": 1226, "symmetry": "Ag", "allowed_in": "Raman", "gruneisen_parameter": null, "slope_cm-1_per_GPa": null, "kinetic_energy_and_motion": "H 88%; bends BH₄ groups"}, {"frequency_cm-1": 1248, "symmetry": "Au", "allowed_in": "neither Raman nor infrared", "gruneisen_parameter": null, "slope_cm-1_per_GPa": null, "kinetic_energy_and_motion": "H 100%; bends BH₄ groups"}, {"frequency_cm-1": 1249, "symmetry": "B1g", "allowed_in": "Raman", "gruneisen_parameter": null, "slope_cm-1_per_GPa": null, "kinetic_energy_and_motion": "H 99%; bends BH₄ groups"}, {"frequency_cm-1": 1250, "symmetry": "B2g", "allowed_in": "Raman", "gruneisen_parameter": null, "slope_cm-1_per_GPa": null, "kinetic_energy_and_motion": "H 100%; bends BH₄ groups"}, {"frequency_cm-1": 1252, "symmetry": "B1u", "allowed_in": "infrared", "gruneisen_parameter": null, "slope_cm-1_per_GPa": null, "kinetic_energy_and_motion": "H 100%; bends BH₄ groups"}, {"frequency_cm-1": 1253, "symmetry": "B3g", "allowed_in": "Raman", "gruneisen_parameter": null, "slope_cm-1_per_GPa": null, "kinetic_energy_and_motion": "H 100%; bends BH₄ groups"}, {"frequency_cm-1": 1253, "symmetry": "B3u", "allowed_in": "infrared", "gruneisen_parameter": null, "slope_cm-1_per_GPa": null, "kinetic_energy_and_motion": "H 99%; bends BH₄ groups"}, {"frequency_cm-1": 1275, "symmetry": "B2g", "allowed_in": "Raman", "gruneisen_parameter": null, "slope_cm-1_per_GPa": null, "kinetic_energy_and_motion": "H 100%; bends BH₄ groups"}, {"frequency_cm-1": 1277, "symmetry": "Au", "allowed_in": "neither Raman nor infrared", "gruneisen_parameter": null, "slope_cm-1_per_GPa": null, "kinetic_energy_and_motion": "H 100%; bends BH₄ groups"}, {"frequency_cm-1": 1279, "symmetry": "B1g", "allowed_in": "Raman", "gruneisen_parameter": null, "slope_cm-1_per_GPa": null, "kinetic_energy_and_motion": "H 100%; bends BH₄ groups"}, {"frequency_cm-1": 1280, "symmetry": "B2u", "allowed_in": "infrared", "gruneisen_parameter": null, "slope_cm-1_per_GPa": null, "kinetic_energy_and_motion": "H 100%; bends BH₄ groups"}, {"frequency_cm-1": 1281, "symmetry": "B3u", "allowed_in": "infrared", "gruneisen_parameter": null, "slope_cm-1_per_GPa": null, "kinetic_energy_and_motion": "H 100%; bends BH₄ groups"}, {"frequency_cm-1": 1283, "symmetry": "Ag", "allowed_in": "Raman", "gruneisen_parameter": null, "slope_cm-1_per_GPa": null, "kinetic_energy_and_motion": "H 100%; bends BH₄ groups"}, {"frequency_cm-1": 1284, "symmetry": "B1u", "allowed_in": "infrared", "gruneisen_parameter": null, "slope_cm-1_per_GPa": null, "kinetic_energy_and_motion": "H 100%; bends BH₄ groups"}, {"frequency_cm-1": 1284, "symmetry": "B3g", "allowed_in": "Raman", "gruneisen_parameter": null, "slope_cm-1_per_GPa": null, "kinetic_energy_and_motion": "H 100%; bends BH₄ groups"}, {"frequency_cm-1": 1289, "symmetry": "Ag", "allowed_in": "Raman", "gruneisen_parameter": null, "slope_cm-1_per_GPa": null, "kinetic_energy_and_motion": "H 99%; bends BH₄ groups"}, {"frequency_cm-1": 1292, "symmetry": "B2u", "allowed_in": "infrared", "gruneisen_parameter": null, "slope_cm-1_per_GPa": null, "kinetic_energy_and_motion": "H 99%; bends BH₄ groups"}, {"frequency_cm-1": 2320, "symmetry": "B1u", "allowed_in": "infrared", "gruneisen_parameter": null, "slope_cm-1_per_GPa": null, "kinetic_energy_and_motion": "H 98%; stretches B–H"}, {"frequency_cm-1": 2320, "symmetry": "B3g", "allowed_in": "Raman", "gruneisen_parameter": null, "slope_cm-1_per_GPa": null, "kinetic_energy_and_motion": "H 98%; stretches B–H"}, {"frequency_cm-1": 2326, "symmetry": "Ag", "allowed_in": "Raman", "gruneisen_parameter": null, "slope_cm-1_per_GPa": null, "kinetic_energy_and_motion": "H 98%; stretches B–H"}, {"frequency_cm-1": 2330, "symmetry": "B2u", "allowed_in": "infrared", "gruneisen_parameter": null, "slope_cm-1_per_GPa": null, "kinetic_energy_and_motion": "H 99%; stretches B–H"}, {"frequency_cm-1": 2334, "symmetry": "Au", "allowed_in": "neither Raman nor infrared", "gruneisen_parameter": null, "slope_cm-1_per_GPa": null, "kinetic_energy_and_motion": "H 91%; stretches B–H antisymmetrically"}, {"frequency_cm-1": 2339, "symmetry": "B2g", "allowed_in": "Raman", "gruneisen_parameter": null, "slope_cm-1_per_GPa": null, "kinetic_energy_and_motion": "H 91%; stretches B–H antisymmetrically"}, {"frequency_cm-1": 2340, "symmetry": "B1g", "allowed_in": "Raman", "gruneisen_parameter": null, "slope_cm-1_per_GPa": null, "kinetic_energy_and_motion": "H 99%; stretches B–H"}, {"frequency_cm-1": 2342, "symmetry": "B3u", "allowed_in": "infrared", "gruneisen_parameter": null, "slope_cm-1_per_GPa": null, "kinetic_energy_and_motion": "H 96%; stretches B–H"}, {"frequency_cm-1": 2348, "symmetry": "B3u", "allowed_in": "infrared", "gruneisen_parameter": null, "slope_cm-1_per_GPa": null, "kinetic_energy_and_motion": "H 94%; stretches B–H"}, {"frequency_cm-1": 2349, "symmetry": "B1g", "allowed_in": "Raman", "gruneisen_parameter": null, "slope_cm-1_per_GPa": null, "kinetic_energy_and_motion": "H 91%; stretches B–H antisymmetrically"}, {"frequency_cm-1": 2351, "symmetry": "B2u", "allowed_in": "infrared", "gruneisen_parameter": null, "slope_cm-1_per_GPa": null, "kinetic_energy_and_motion": "H 99%; stretches B–H"}, {"frequency_cm-1": 2353, "symmetry": "Ag", "allowed_in": "Raman", "gruneisen_parameter": null, "slope_cm-1_per_GPa": null, "kinetic_energy_and_motion": "H 99%; stretches B–H"}, {"frequency_cm-1": 2362, "symmetry": "B3g", "allowed_in": "Raman", "gruneisen_parameter": null, "slope_cm-1_per_GPa": null, "kinetic_energy_and_motion": "H 92%; stretches B–H antisymmetrically"}, {"frequency_cm-1": 2363, "symmetry": "B1u", "allowed_in": "infrared", "gruneisen_parameter": null, "slope_cm-1_per_GPa": null, "kinetic_energy_and_motion": "H 92%; stretches B–H antisymmetrically"}, {"frequency_cm-1": 2370, "symmetry": "B2g", "allowed_in": "Raman", "gruneisen_parameter": null, "slope_cm-1_per_GPa": null, "kinetic_energy_and_motion": "H 91%; stretches B–H antisymmetrically"}, {"frequency_cm-1": 2374, "symmetry": "Ag", "allowed_in": "Raman", "gruneisen_parameter": null, "slope_cm-1_per_GPa": null, "kinetic_energy_and_motion": "H 92%; stretches B–H antisymmetrically"}, {"frequency_cm-1": 2377, "symmetry": "B2u", "allowed_in": "infrared", "gruneisen_parameter": null, "slope_cm-1_per_GPa": null, "kinetic_energy_and_motion": "H 92%; stretches B–H antisymmetrically"}, {"frequency_cm-1": 2379, "symmetry": "B1g", "allowed_in": "Raman", "gruneisen_parameter": null, "slope_cm-1_per_GPa": null, "kinetic_energy_and_motion": "H 91%; stretches B–H antisymmetrically"}, {"frequency_cm-1": 2379, "symmetry": "B3u", "allowed_in": "infrared", "gruneisen_parameter": null, "slope_cm-1_per_GPa": null, "kinetic_energy_and_motion": "H 91%; stretches B–H antisymmetrically"}, {"frequency_cm-1": 2380, "symmetry": "Au", "allowed_in": "neither Raman nor infrared", "gruneisen_parameter": null, "slope_cm-1_per_GPa": null, "kinetic_energy_and_motion": "H 91%; stretches B–H antisymmetrically"}, {"frequency_cm-1": 2390, "symmetry": "B2u", "allowed_in": "infrared", "gruneisen_parameter": null, "slope_cm-1_per_GPa": null, "kinetic_energy_and_motion": "H 91%; stretches B–H antisymmetrically"}, {"frequency_cm-1": 2390, "symmetry": "B1u", "allowed_in": "infrared", "gruneisen_parameter": null, "slope_cm-1_per_GPa": null, "kinetic_energy_and_motion": "H 91%; stretches B–H antisymmetrically"}, {"frequency_cm-1": 2394, "symmetry": "Ag", "allowed_in": "Raman", "gruneisen_parameter": null, "slope_cm-1_per_GPa": null, "kinetic_energy_and_motion": "H 91%; stretches B–H antisymmetrically"}, {"frequency_cm-1": 2400, "symmetry": "B3g", "allowed_in": "Raman", "gruneisen_parameter": null, "slope_cm-1_per_GPa": null, "kinetic_energy_and_motion": "H 91%; stretches B–H antisymmetrically"}, {"frequency_cm-1": 2542, "symmetry": "B1g", "allowed_in": "Raman", "gruneisen_parameter": null, "slope_cm-1_per_GPa": null, "kinetic_energy_and_motion": "H 90%; stretches B–H antisymmetrically"}, {"frequency_cm-1": 2542, "symmetry": "B3u", "allowed_in": "infrared", "gruneisen_parameter": null, "slope_cm-1_per_GPa": null, "kinetic_energy_and_motion": "H 90%; stretches B–H antisymmetrically"}, {"frequency_cm-1": 2567, "symmetry": "B2u", "allowed_in": "infrared", "gruneisen_parameter": null, "slope_cm-1_per_GPa": null, "kinetic_energy_and_motion": "H 91%; stretches B–H antisymmetrically"}, {"frequency_cm-1": 2569, "symmetry": "Ag", "allowed_in": "Raman", "gruneisen_parameter": null, "slope_cm-1_per_GPa": null, "kinetic_energy_and_motion": "H 91%; stretches B–H antisymmetrically"}, {"frequency_cm-1": 2590, "symmetry": "B1u", "allowed_in": "infrared", "gruneisen_parameter": null, "slope_cm-1_per_GPa": null, "kinetic_energy_and_motion": "H 91%; stretches B–H antisymmetrically"}, {"frequency_cm-1": 2591, "symmetry": "B3g", "allowed_in": "Raman", "gruneisen_parameter": null, "slope_cm-1_per_GPa": null, "kinetic_energy_and_motion": "H 91%; stretches B–H antisymmetrically"}, {"frequency_cm-1": 2591, "symmetry": "Ag", "allowed_in": "Raman", "gruneisen_parameter": null, "slope_cm-1_per_GPa": null, "kinetic_energy_and_motion": "H 91%; stretches B–H antisymmetrically"}, {"frequency_cm-1": 2593, "symmetry": "B2u", "allowed_in": "infrared", "gruneisen_parameter": null, "slope_cm-1_per_GPa": null, "kinetic_energy_and_motion": "H 91%; stretches B–H antisymmetrically"}], "bulk_modulus_GPa": 8.5, "percent_change_of_axes_for_1_percent_of_volume": {"a": 0.19, "b": 0.35, "c": 0.46}}, "ground_state": {"method": "r²SCAN", "program": "dft", "energy_above_hull_meV_per_atom": 0, "magnetic_order": "none"}, "notes_on_the_results": {"notes": ["An imaginary frequency means that in r²SCAN the crystal would distort along that vibration. Moving the atoms along the vibration at 155i cm⁻¹ would lower the space group to C2/c.", "No shift counts as a value, since the structure is unstable as calculated.", "Its harmonic spectrum, by frozen waves, has a mode of 154i cm⁻¹ at Γ, so the crystal may distort at 0 K, and all of this is for the undistorted structure."]}, "run_times": {"this_property": ["r²SCAN relaxation in a fixed cell, 6 runs (44 atoms, 108 k-points): from 12 s (2 steps) to 31 s (5 steps) on 16 vCPUs (AMD EPYC), summing to 1.9 min.", "r²SCAN DFPT Γ-point phonons with their ground state, 3 runs (44 atoms, 36 k-points): 71 s to 2.3 min each on 16 vCPUs (Intel Xeon), summing to 5.1 min.", "Together these used 1.9 vCPU-hours."]}}